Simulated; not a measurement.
{"formula": "Tl3VS4", "space_group": "I-43m", "property": "electric field gradients and quadrupole couplings", "method": {"name": "r²SCAN+rVV10", "program": "dft", "known_error": "In our tests on 74 crystals, 83 quadrupole couplings of various elements lay typically 10% from the measured ones, and within 25% four times in five, though small ones can be far off."}, "notes": ["The gradients are for atoms at rest. Vzz is the tensor's principal value of largest size. A coupling is the size of eQVzz/h, for the isotope's tabulated quadrupole moment Q (Stone, IAEA, INDC(NDS)-0833, 2021).", "Spin–orbit coupling is left out, which can move the gradients at and beside Tl. In our tests it moved some heavy elements' by next to nothing, and Bi's in Bi₂Se₃ by over half.", "We haven't compared a gradient at Tl with measurement, so the known error doesn't cover it.", "The remaining notes are on the crystal's structure and ground state.", "The gap in r²SCAN+rVV10 is typically 20 to 30% too narrow, by our tests."], "structure": {"cell": {"a": 7.503}, "sites": [["Tl", "6b", 0, 0.5, 0.5], ["V", "2a", 0, 0, 0], ["S", "8c", 0.1657, 0.1657, 0.1657]], "relaxed_in": "r²SCAN+rVV10", "starting_structure": "a measured one from the Crystallography Open Database"}, "values": {"sites": {"Tl": {"Vzz_1e21_V_per_m2": -13.9, "asymmetry": 0.0}, "V": {"Vzz_1e21_V_per_m2": 0.0}, "S": {"Vzz_1e21_V_per_m2": -1.96, "asymmetry": 0.0, "Vzz_axis": "along ⟨111⟩ (towards a neighbouring V)", "isotope": "33S", "quadrupole_coupling_size_MHz": 3.3, "highest_NQR_line_MHz": 1.65}}}, "ground_state": {"method": "r²SCAN+rVV10", "program": "dft", "energy_above_hull_meV_per_atom": 0, "magnetic_order": "none"}, "notes_on_the_results": {"notes": ["Among the atoms of S, Vzz lies along 4 different directions.", "By Löwdin's projections, S's p orbital along the axis of Vzz holds 1.49 electrons, and the two across it 1.52 each on average. These counts move charge from anions to cations, so they compare only between sites with like neighbours, and to about 0.03 electron. In our tests an imbalance of under 0.2 electron followed the gradient poorly."]}, "run_times": {"this_property": ["r²SCAN+rVV10 single point with electric field gradients (8 atoms, 6×6×6 k-mesh): 10 s on 4 vCPUs (AMD EPYC).", "r²SCAN+rVV10 single point (8 atoms, 6×6×6 k-mesh): 12 s on 4 vCPUs (AMD EPYC).", "Together these used 88 vCPU-seconds."]}}